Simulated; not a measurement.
{"formula": "Cs2Ag2TiS4", "space_group": "P4_2/mcm", "property": "large polarons", "method": {"name": "r²SCAN+rVV10, by Fröhlich's model and Feynman's solution of it, from the band masses, the Born charges and the vibrations at Γ, with the response to a field in r²SCAN", "program": "dft", "known_error": "In our tests on six simple semiconductors and halides, the electrons' coupling lay within 20% of the value that follows from measurements in five (listed by Devreese, arXiv:cond-mat/0004497) and was half of it in CuCl (whose measured phonon we took from memory), and holes, edges of d or f bands and compounds of Pb, Bi or Po weren't tested."}, "notes": ["Masses are in electron masses, at the polar phonons' energy from each band edge, and α is the Fröhlich coupling. The model leaves out short-range forces, which can trap a carrier whatever its α.", "The remaining notes are on the crystal's structure and ground state.", "r²SCAN+rVV10 puts Cu's and Ag's filled d levels too high, so such a compound's gap is typically 0.6 to 1.1 eV too narrow, and can close."], "values": {"electron_frohlich_coupling": 2.22, "electron_polaron_binding_meV": 44, "electron_polaron_mass_m_e": 1.4, "hole_frohlich_coupling": 1.98, "hole_polaron_binding_meV": 39, "hole_polaron_mass_m_e": 0.96, "mean_longitudinal_polar_phonon_meV": 19}, "structure": {"cell": {"a": 6.005, "c": 13.597}, "sites": [["Cs", "4i", 0.2714, 0.2714, 0], ["Ag", "4e", 0, 0.5, 0.25], ["Ti", "2b", 0, 0, 0.25], ["S", "8o", 0.2158, 0.2158, 0.3513]], "relaxed_in": "r²SCAN+rVV10", "starting_structure": "a measured one from the Crystallography Open Database"}, "ground_state": {"method": "r²SCAN+rVV10", "program": "dft", "energy_above_hull_meV_per_atom": 0, "magnetic_order": "none"}, "notes_on_the_results": {"notes": ["ε∞ is 4.65 and ε₀ is 7.47, and 1/ε∞ − 1/ε₀, as a mean over directions, is 0.0819. The longitudinal polar modes that screen most lie between 9 and 53 meV. One mean stands for them only roughly.", "Electrons, at Γ: the conductivity mass is 0.91, and α uses ⟨√m⟩² = 0.91. Summed over the polar modes, α is 2.22, and with a mean phonon of 19 meV the length √(ħ/2mω) is 14.7 Å. The polaron is bound by 43.8 meV, and its mass is 1.4.", "Holes, at M: the conductivity mass is 0.63, and α uses ⟨√m⟩² = 0.70. Summed over the polar modes, α is 1.98, and with a mean phonon of 19 meV the length √(ħ/2mω) is 16.8 Å. The polaron is bound by 39.0 meV, and its mass is 0.96. With the band's anisotropy, the coupling is taken to add to the polaron's mass as α = 2.19 would in a round band. By direction and band, the masses run from about 0.46 to 2.1 or more, so one mass stands for them only roughly."]}, "run_times": {"this_property": ["r²SCAN+rVV10 finite-difference Γ-point phonons with their ground state (18 atoms, 32 k-points): 98 s on 16 vCPUs (Intel Xeon).", "r²SCAN DFPT permittivity and Born charges with their ground state (18 atoms, 32 k-points, further k-points of its own for the field's response): 26 s on 16 vCPUs (AMD EPYC).", "r²SCAN+rVV10 single point with band energies, 2 runs (18 atoms, 18 k-points, bands at 49 k-points): 8 to 17 s each on 16 vCPUs.", "Together these used 40 vCPU-minutes."]}}